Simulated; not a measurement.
{"formula": "PaS3", "space_group": "P2_1/m", "property": "magnetic ground state among collinear orders", "method": {"name": "r²SCAN+rVV10", "program": "dft", "known_error": "On compounds of Ce, Yb and the actinides in our tests, it told rightly whether a magnet has a net moment or is an antiferromagnet in 29 of 41, and gave moments to 30 of 43 that have no magnetic order. Its competing phases and elements may have used any of our builds. Put on one zero, their energies agreed within 0.13 meV per atom in nine of ten, but about one magnetic run in fifty ended in another state."}, "notes": ["The moments are spins alone, and a site's is that within a sphere whose radius is about 0.4 of its atom's shortest bond.", "A label such as Pa1 counts that element's sites, in the structure's order.", "The values with spin–orbit coupling rest on a further run, with no atom moved and the spins started along c. All the others leave it out.", "The polarisation is averaged over about 0.1 eV.", "Few compounds of Pa have been made, so a missing competing phase is likelier than usual.", "A partly filled 5f shell has several states in r²SCAN, and a calculation can end in one that is up to 0.1 eV per atom above the lowest, with another gap and another ranking of the magnetic orders.", "The moments on protactinium are the spins alone, without the orbital moment, which opposes the spin and is usually as large or larger. The real moments on protactinium, and their order, may be quite different, or they may vanish.", "r²SCAN+rVV10 can give a metal moments that are too large, or that the real one lacks, and can choose the wrong order."], "caution": "Some of these results are doubtful; see the notes after them.", "values": {"magnetic_order": "ferromagnetic", "kind_of_order_is_decided_in_this_method": false, "net_moment_μB_per_formula_unit": 0.33, "magnetisation_T": 0.042, "site_moments_μB": {"Pa1": 0.48, "Pa2": 0.39}, "spin_polarisation_at_fermi_level_percent": 99, "whole_band_gap_of_the_insulating_spin_eV": 1.34, "with_spin_orbit": {"sizes_of_spin_moments_μB": {"Pa": {"from": 0.02, "to": 0.42}}, "net_spin_moment_μB_per_formula_unit": 0.3}, "without_it_on_the_same_k_points": {"sizes_of_spin_moments_μB": {"Pa": {"from": 0.01, "to": 0.48}}, "net_spin_moment_μB_per_formula_unit": 0.33}, "list_of_orders": [{"order": "parallel spins", "energy_meV_per_magnetic_atom": 0}, {"order": "spins opposed in none of the Pa1–Pa1 pairs at 3.88 Å, none at 4.31 Å, none of the Pa2–Pa2 pairs at 6.56 Å and all of the Pa1–Pa2 pairs at 6.62 Å", "energy_meV_per_magnetic_atom": 0.1}, {"order": "spins opposed in none of the Pa1–Pa1 pairs at 3.88 Å, none at 4.31 Å, all of the Pa2–Pa2 pairs at 6.56 Å and all of the Pa1–Pa2 pairs at 6.62 Å", "energy_meV_per_magnetic_atom": 0.5}, {"order": "spins opposed in all of the Pa1–Pa1 pairs at 3.88 Å, half at 4.31 Å, half of the Pa2–Pa2 pairs at 6.56 Å and none of the Pa1–Pa2 pairs at 6.62 Å (0.3 μB on Pa)", "energy_meV_per_magnetic_atom": 82}]}, "structure": {"cell": {"a": 9.622, "b": 3.882, "c": 15.374, "beta": 104.58}, "sites": [["Pa", "2e", 0.0048, 0.25, 0.3755], ["Pa", "2e", 0.3361, 0.25, 0.0469], ["Pa", "2e", 0.425, 0.25, 0.6929], ["S", "2e", 0.1409, 0.25, 0.5588], ["S", "2e", 0.3752, 0.25, 0.227], ["S", "2e", 0.4623, 0.25, 0.9017], ["S", "2e", 0.5678, 0.25, 0.4213], ["S", "2e", 0.743, 0.25, 0.2554], ["S", "2e", 0.7849, 0.25, 0.6185], ["S", "2e", 0.8216, 0.25, 0.0642], ["S", "2e", 0.8564, 0.25, 0.9355], ["S", "2e", 0.9433, 0.25, 0.7396]], "relaxed_in": "r²SCAN+rVV10", "starting_structure": "a guess, made by putting other elements into another crystal's structure, and relaxing or resizing it with learned potentials"}, "ground_state": {"method": "r²SCAN+rVV10", "program": "dft", "energy_above_hull_meV_per_atom": 4}, "notes_on_the_results": {"notes": ["By their coarse meshes of k-points, the list's energies can be several meV off.", "The magnetic order is undecided, since the lowest states are too close to rank with confidence. One of them has opposed spins and no net moment, and the values are for another.", "This is the lowest state found from 30 collinear starts. The list's distances and energies, per magnetic atom, are from rougher runs with fewer k-points, on the structure relaxed from parallel spins. With the full k-points, and relaxed only where that promised a gain, the best other state lies 0.1 meV per magnetic atom higher. The list leaves out further states, from +0.5 up. The atoms that count as magnetic here are 2/3 of the Pa.", "The ground state's Fermi level lies about 0.3 eV above a gap of about 0.9 eV, with 2 electrons between them for every 24 atoms. It is a half-metal, with its gap in the minority spin. r²SCAN puts the filled 5f levels of protactinium too high and the empty ones too low, which can close a gap, and then makes its magnetic order and spin polarisation unreliable.", "Spin–orbit coupling takes the ground state's density of states at the Fermi level from 0.22 to 0.51 per eV per atom. So large a change may come from a sharp peak, and is then unreliable."]}}